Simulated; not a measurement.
{"formula": "Pd8InSb2", "space_group": "C2/m", "property": "Bader charges", "method": {"name": "r²SCAN, with Bader's analysis of the density", "program": "our DFT code", "known_error": "In our tests on over 100 crystals, our DFT code's and VASP's mean charges of an element differed by 0.01 e in the median, and by about 0.3 e at most, in perchlorates, where our DFT code's match a calculation with all the electrons."}, "notes": ["A Bader charge is not an oxidation state: in a salt it's usually smaller, and in an alloy it also counts how the atoms share the space.", "Our own script averages the atoms' charges, and gives any maximum of the density on a bond between two like atoms of a non-metal or metalloid to those atoms.", "Electrons between the atoms, as in an electride, count as an atom's unless the density has a maximum there.", "The values leave out spin–orbit coupling."], "values": {"mean_charges_e": {"Pd": -0.25, "In": 0.79, "Sb": 0.62}, "mean_basin_volumes_Å3": {"Pd": 16.7, "In": 15.4, "Sb": 17.5}}, "structure": {"cell": {"a": 14.855, "b": 4.115, "c": 6.425, "beta": 110.36}, "sites": [["Pd", "4i", 0.0882, 0, 0.459], ["Pd", "4i", 0.1744, 0, 0.9308], ["Pd", "4i", 0.3417, 0, 0.7701], ["Pd", "4i", 0.466, 0, 0.2519], ["In", "2a", 0, 0, 0], ["Sb", "4i", 0.3036, 0, 0.3306]], "relaxed_in": "r²SCAN", "starting_structure": "a calculated one from the Alexandria database"}, "ground_state": {"method": "r²SCAN", "program": "our DFT code", "energy_above_hull_meV_per_atom": 43, "magnetic_order": "none"}, "run_times": {"this_property": ["Our DFT code, r²SCAN single point with Bader charges (11 atoms, 512 k-points): 25 s on 16 vCPUs (AMD EPYC)."]}}